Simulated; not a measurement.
{"formula": "Cs", "space_group": "Im-3m", "property": "Bader charges", "method": {"name": "r²SCAN, with Bader's analysis of the density", "program": "our DFT code", "known_error": "In our tests on over 100 crystals, our DFT code's and VASP's mean charges of an element differed by 0.01 e in the median, and by about 0.3 e at most, in perchlorates, where our DFT code's match a calculation with all the electrons."}, "notes": ["A Bader charge is not an oxidation state: in a salt it's usually smaller, and in an alloy it also counts how the atoms share the space.", "Our own script averages the atoms' charges, and gives any maximum of the density on a bond between two like atoms of a non-metal or metalloid to those atoms.", "Electrons between the atoms, as in an electride, count as an atom's unless the density has a maximum there."], "values": {"mean_charges_e": {"Cs": 0.03}, "mean_basin_volumes_Å3": {"Cs": 120.1}, "electrons_outside_the_atoms_per_formula_unit": 0.03}, "structure": {"cell": {"a": 6.275}, "sites": [["Cs", "2a", 0, 0, 0]], "relaxed_in": "r²SCAN", "starting_structure": "a calculated one from the Materials Project"}, "ground_state": {"method": "r²SCAN", "program": "our DFT code", "energy_above_hull_meV_per_atom": 0, "magnetic_order": "none"}, "notes_on_the_results": {"notes": ["The density has maxima away from the nuclei, whose 0.03 electrons per formula unit belong to no atom.", "The basins leave out 3% of the cell, where the density is under 0.001 electrons per bohr³ or belongs to no atom.", "The remaining notes are on the crystal's structure and ground state.", "The crystal's relaxation began in space group C2/m with 1 atom in the primitive cell, and ended within 0.03 Å of the higher symmetry of space group Im-3m."]}, "run_times": {"this_property": ["Our DFT code, r²SCAN single point with Bader charges (1 atom, 12×12×12 k-mesh): 6 s on 4 vCPUs (AMD EPYC)."]}}